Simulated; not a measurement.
{"material": "amorphous SiO₂/largely crystalline HfO₂ with an oxide layer of 50% Bi and 50% Ca", "family": "dipole layers between amorphous silica and largely crystalline hafnia", "design": {"dopant": "Ca", "codopant": "Bi", "share": 50}, "added_cations_1e14_per_cm2": {"Bi": 3.63, "Ca": 3.63}, "method": "Learned potentials made this structure. NEP89 quenched the two films, and PET-MAD relaxed them, and then, with every mass set to 25 u, melted the middle of the stack at 5000 K, held it at 3200 K for 4.5 ps, cooled it to 1400 K in 9 ps and then to 100 K, and relaxed it. r²SCAN at 500 eV (PAW, Γ point, dipole correction) then relaxed it for up to 12 steps, towards 0.12 eV/Å. Atoms tagged 0 stayed where the potentials put them, and those tagged 2 moved as one body. The undoped stacks' and crystalline oxides' values were calculated beforehand in the DFT code, with the same PAW files. A threshold shift is the vacuum step of a blank, which is the same stack with a layer of HfO₂, less this stack's.", "check_against_measurements": "This method missed its check: for six elements, differences between mean shifts were 0.32 V off, where 0.25 was allowed and predicting no change gives 0.44. That supports a large change's direction, and not its size. The other quantities are unchecked. No measured shift was compared for Bi. No measured shift was compared for Ca.", "limits": "There is no silicon channel, gate metal or fixed charge, and the layer was put at the interface by hand. The potentials have no explicit long-range electrostatics. PET-MAD's energies favour large dipoles more than r²SCAN's do, so it probably exaggerates differences between layers. The slab's free faces can set its gap. The melt's height is fixed by an assumed volume for each oxide, which the added thickness mostly repeats.", "note": "This is one small glass. Its step scatters from glass to glass by 0.6 to 1.2 V, depending on the layer, so only the mean of many is a prediction. A state's shares are as the DFT code divides it among the atoms, and another division would give other shares.", "zero_of_the_shifts": "The blank only adds HfO₂ to HfO₂, which should shift nothing, yet its vacuum step lies 0.26 ± 0.05 V from that of the stack with no layer, for an unknown cause. So the zero of these shifts is unsure by about that much, and those from the blank were mostly more negative than the measured ones.", "threshold_shift_of_all_cells_V": {"mean": -0.897, "standard_error": 0.081, "cells": 127, "mean_from_the_stack_with_no_layer": -0.626}, "r2SCAN": {"vacuum_step_hafnia_less_silica_eV": -0.17, "slab_gap_eV": 3.794, "highest_filled_state_shares": {"O": 0.95, "Si": 0.0, "Hf": 0.04, "Ca": 0.01, "Bi": 0.0}, "lowest_empty_state_shares": {"O": 0.48, "Si": 0.05, "Hf": 0.02, "Ca": 0.02, "Bi": 0.43}, "threshold_shift_V": -1.292, "largest_force_left_eV_per_angstrom": 0.058, "dopants": {"Bi": {"effective_coordination_number": 3.6, "oxygen_bond_angstrom": 2.214, "share_of_its_oxygens_on_Si": 0.56, "share_of_its_oxygens_on_Hf": 0.5}, "Ca": {"effective_coordination_number": 4.78, "oxygen_bond_angstrom": 2.356, "share_of_its_oxygens_on_Si": 0.5, "share_of_its_oxygens_on_Hf": 0.67}}, "Si_O_Si_bridges": 40, "oxygens_on_one_Si": 16, "O_O_bonds": 0}, "structure_from_the_learned_potentials": {"cell_angstrom": [10.5, 10.5, 29.0], "elements": "O Si O O O O O O O O O O O Si Si Si O O Si Si O O O O Si Si O Si Si O Si O Si O O O O Si O Si Si O O O Si O O O O O Si O O O O O O O Si O Si O Si O O Si Si Si Si O O O Hf O O Hf Hf O O O O O O O O O O O O Hf O O O Hf O Hf O O O O O O Hf O Hf O O Hf Hf Hf O O Hf O O O Hf Hf O O O O Hf O Hf Hf O Hf O Hf O Hf O O Hf Hf O O O Hf O O O Hf O O O O Ca O Ca O O O Ca O Bi Ca O Bi Bi Bi", "tags": "011001110001000011001101111100011001001110000010100101100001111000110011111211222221112122211112112122211122112122221122112121221122211222111212111111111111111111", "positions_angstrom": [[9.02, 7.674, 6.063], [8.388, 7.282, 12.117], [3.394, 7.99, 10.58], [6.569, 7.898, 8.673], [5.704, 0.952, 7.714], [3.358, 7.859, 13.199], [6.956, 6.575, 12.328], [2.556, 1.396, 10.107], [7.184, 9.766, 6.125], [5.627, 4.313, 5.497], [6.888, 3.154, 7.382], [0.598, 1.083, 11.879], [9.786, 10.264, 6.022], [10.114, 6.482, 6.401], [3.222, 9.884, 6.343], [6.782, 3.162, 5.753], [0.568, 5.156, 14.623], [10.278, 7.352, 16.095], [4.653, 4.762, 6.762], [9.652, 3.538, 6.037], [5.576, 5.965, 10.297], [9.549, 6.099, 12.055], [3.261, 10.345, 7.895], [5.962, 2.711, 9.722], [5.881, 5.454, 11.817], [2.03, 7.906, 9.712], [1.555, 9.468, 9.614], [3.373, 3.957, 16.818], [9.175, 4.836, 8.659], [6.327, 1.685, 5.263], [5.993, 0.391, 6.191], [7.074, 10.144, 10.041], [3.743, 8.801, 11.981], [0.166, 2.249, 5.896], [3.303, 5.57, 6.338], [9.34, 9.124, 17.855], [5.41, 5.811, 7.728], [2.508, 6.942, 6.755], [5.337, 9.248, 11.905], [6.808, 2.588, 11.103], [7.693, 8.804, 9.364], [2.224, 7.022, 8.348], [3.272, 8.268, 6.263], [9.987, 6.098, 7.993], [8.67, 9.215, 6.553], [1.891, 0.118, 5.722], [8.463, 8.074, 10.639], [4.352, 3.371, 7.599], [5.996, 1.338, 11.82], [10.084, 5.055, 5.591], [0.534, 0.724, 6.425], [10.065, 4.664, 10.025], [1.067, 7.062, 6.044], [2.797, 2.231, 12.732], [8.396, 2.25, 11.099], [8.748, 9.251, 8.175], [8.274, 3.358, 5.182], [9.363, 3.619, 7.621], [5.638, 2.512, 8.188], [6.625, 4.004, 11.824], [6.532, 10.298, 11.645], [4.6, 5.223, 12.725], [0.311, 5.74, 11.045], [4.597, 10.316, 5.623], [0.81, 0.624, 8.055], [6.348, 6.304, 8.928], [2.213, 1.115, 11.753], [0.132, 8.73, 16.872], [2.168, 0.381, 8.944], [7.698, 5.417, 8.923], [7.898, 10.15, 12.44], [1.504, 5.08, 11.869], [9.85, 6.315, 20.046], [0.154, 8.425, 20.224], [7.155, 9.316, 19.884], [2.03, 0.698, 23.386], [1.921, 9.628, 19.46], [1.076, 6.113, 19.263], [3.779, 7.097, 23.818], [3.779, 9.904, 23.758], [7.278, 9.906, 23.766], [7.281, 1.847, 23.816], [3.78, 4.654, 23.763], [5.314, 9.526, 17.848], [7.347, 3.287, 20.222], [5.676, 5.368, 18.828], [9.019, 4.701, 21.81], [1.454, 8.595, 17.787], [9.028, 7.422, 22.002], [9.028, 0.7, 23.388], [5.528, 9.949, 21.804], [0.49, 0.51, 19.948], [0.166, 9.974, 15.805], [5.151, 10.184, 19.721], [9.487, 1.871, 14.45], [2.03, 5.949, 23.39], [8.662, 5.189, 16.246], [1.877, 0.727, 17.95], [9.018, 9.95, 21.804], [4.21, 0.947, 15.434], [7.277, 4.657, 23.772], [5.528, 4.701, 21.809], [5.53, 0.699, 23.39], [8.493, 4.296, 13.972], [5.574, 3.412, 19.201], [3.694, 8.572, 20.08], [3.779, 1.845, 23.816], [0.28, 3.285, 22.29], [8.364, 3.175, 15.737], [2.023, 2.193, 19.44], [2.027, 4.696, 21.808], [2.068, 3.259, 17.616], [3.781, 8.534, 22.287], [2.03, 2.17, 21.998], [5.53, 7.422, 22.005], [2.027, 9.945, 21.803], [9.417, 6.096, 14.634], [8.992, 2.885, 19.028], [0.277, 9.904, 23.756], [0.28, 7.097, 23.816], [5.713, 1.37, 18.785], [6.7, 2.168, 15.417], [0.28, 8.534, 22.286], [3.696, 3.34, 20.06], [7.279, 3.29, 22.293], [9.238, 10.027, 19.732], [7.281, 7.098, 23.818], [3.78, 3.286, 22.29], [0.303, 3.12, 20.089], [5.705, 0.986, 16.721], [0.281, 1.845, 23.815], [9.028, 5.951, 23.393], [5.532, 2.172, 22.004], [8.239, 7.105, 19.105], [7.215, 8.761, 17.716], [5.53, 5.95, 23.394], [9.03, 2.174, 22.002], [0.278, 4.655, 23.761], [6.882, 7.14, 16.757], [7.465, 5.633, 17.92], [9.299, 4.915, 18.749], [2.029, 7.419, 22.0], [3.128, 5.499, 17.162], [7.279, 8.539, 22.29], [8.436, 1.03, 18.874], [7.229, 10.164, 16.273], [7.394, 3.489, 17.684], [8.836, 7.882, 13.553], [3.37, 6.241, 19.265], [4.703, 3.151, 17.294], [9.475, 0.235, 10.76], [9.892, 2.607, 17.058], [3.225, 3.733, 15.19], [3.343, 0.632, 19.901], [0.712, 5.275, 17.201], [2.904, 10.183, 12.06], [9.909, 3.095, 12.787], [8.682, 10.113, 14.537], [0.786, 7.162, 10.438], [2.715, 5.817, 13.6], [4.521, 2.486, 14.005], [1.094, 1.449, 16.137]]}, "structure_after_r2SCAN": {"cell_angstrom": [10.5, 10.5, 29.0], "elements": "O Si O O O O O O O O O O O Si Si Si O O Si Si O O O O Si Si O Si Si O Si O Si O O O O Si O Si Si O O O Si O O O O O Si O O O O O O O Si O Si O Si O O Si Si Si Si O O O Hf O O Hf Hf O O O O O O O O O O O O Hf O O O Hf O Hf O O O O O O Hf O Hf O O Hf Hf Hf O O Hf O O O Hf Hf O O O O Hf O Hf Hf O Hf O Hf O Hf O O Hf Hf O O O Hf O O O Hf O O O O Ca O Ca O O O Ca O Bi Ca O Bi Bi Bi", "tags": "011001110001000011001101111100011001001110000010100101100001111000110011111211222221112122211112112122211122112122221122112121221122211222111212111111111111111111", "positions_angstrom": [[9.02, 7.674, 6.063], [8.402, 7.294, 12.093], [3.402, 7.989, 10.562], [6.569, 7.898, 8.673], [5.704, 0.952, 7.714], [3.353, 7.861, 13.175], [6.98, 6.57, 12.314], [2.568, 1.408, 10.087], [7.184, 9.766, 6.125], [5.627, 4.313, 5.497], [6.888, 3.154, 7.382], [0.6, 1.035, 11.823], [9.786, 10.264, 6.022], [10.114, 6.482, 6.401], [3.222, 9.884, 6.343], [6.782, 3.162, 5.753], [0.577, 5.127, 14.546], [10.292, 7.333, 16.006], [4.653, 4.762, 6.762], [9.652, 3.538, 6.037], [5.58, 5.967, 10.296], [9.564, 6.109, 12.031], [3.261, 10.345, 7.895], [5.949, 2.71, 9.717], [5.9, 5.449, 11.811], [2.032, 7.908, 9.71], [1.559, 9.468, 9.601], [3.379, 3.957, 16.721], [9.175, 4.836, 8.659], [6.327, 1.685, 5.263], [5.993, 0.391, 6.191], [7.058, 10.147, 10.011], [3.75, 8.799, 11.965], [0.166, 2.249, 5.896], [3.303, 5.57, 6.338], [9.358, 9.123, 17.728], [5.41, 5.811, 7.728], [2.508, 6.942, 6.755], [5.341, 9.243, 11.877], [6.825, 2.584, 11.082], [7.689, 8.806, 9.358], [2.224, 7.022, 8.348], [3.272, 8.268, 6.263], [9.987, 6.098, 7.993], [8.67, 9.215, 6.553], [1.891, 0.118, 5.722], [8.468, 8.072, 10.613], [4.352, 3.371, 7.599], [6.01, 1.339, 11.803], [10.084, 5.055, 5.591], [0.534, 0.724, 6.425], [10.082, 4.666, 10.012], [1.067, 7.062, 6.044], [2.762, 2.231, 12.711], [8.403, 2.234, 11.034], [8.748, 9.251, 8.175], [8.274, 3.358, 5.182], [9.363, 3.619, 7.621], [5.638, 2.512, 8.188], [6.654, 4.005, 11.79], [6.528, 10.296, 11.617], [4.621, 5.212, 12.716], [0.332, 5.748, 11.03], [4.597, 10.316, 5.623], [0.81, 0.624, 8.055], [6.348, 6.304, 8.928], [2.212, 1.107, 11.727], [0.158, 8.718, 16.765], [2.168, 0.381, 8.944], [7.698, 5.417, 8.923], [7.901, 10.13, 12.39], [1.542, 5.114, 11.841], [9.846, 6.316, 19.933], [0.165, 8.425, 20.093], [7.18, 9.32, 19.751], [2.051, 0.691, 23.259], [1.952, 9.614, 19.344], [1.071, 6.092, 19.17], [3.8, 7.09, 23.691], [3.8, 9.897, 23.632], [7.298, 9.899, 23.639], [7.302, 1.84, 23.69], [3.8, 4.648, 23.637], [5.328, 9.522, 17.724], [7.366, 3.28, 20.101], [5.687, 5.356, 18.706], [9.04, 4.694, 21.683], [1.48, 8.58, 17.673], [9.049, 7.416, 21.875], [9.049, 0.694, 23.262], [5.549, 9.942, 21.678], [0.521, 0.504, 19.822], [0.21, 9.957, 15.693], [5.174, 10.175, 19.603], [9.498, 1.845, 14.365], [2.05, 5.942, 23.264], [8.671, 5.166, 16.146], [1.917, 0.713, 17.833], [9.039, 9.943, 21.677], [4.198, 0.94, 15.35], [7.298, 4.65, 23.645], [5.549, 4.694, 21.682], [5.551, 0.693, 23.263], [8.516, 4.27, 13.876], [5.594, 3.4, 19.084], [3.72, 8.558, 19.954], [3.8, 1.838, 23.689], [0.301, 3.279, 22.163], [8.369, 3.154, 15.654], [2.044, 2.172, 19.336], [2.048, 4.69, 21.681], [2.083, 3.241, 17.504], [3.802, 8.528, 22.16], [2.051, 2.163, 21.872], [5.55, 7.415, 21.878], [2.047, 9.939, 21.676], [9.432, 6.085, 14.559], [9.015, 2.883, 18.933], [0.298, 9.898, 23.629], [0.301, 7.09, 23.689], [5.74, 1.361, 18.671], [6.701, 2.152, 15.296], [0.301, 8.527, 22.159], [3.713, 3.338, 19.932], [7.3, 3.284, 22.166], [9.264, 10.033, 19.609], [7.302, 7.092, 23.692], [3.801, 3.279, 22.163], [0.321, 3.11, 19.968], [5.714, 0.955, 16.618], [0.302, 1.839, 23.688], [9.049, 5.944, 23.266], [5.552, 2.166, 21.877], [8.236, 7.11, 18.975], [7.23, 8.747, 17.602], [5.551, 5.943, 23.267], [9.05, 2.167, 21.875], [0.299, 4.648, 23.634], [6.911, 7.138, 16.619], [7.467, 5.634, 17.8], [9.295, 4.912, 18.639], [2.05, 7.413, 21.874], [3.124, 5.498, 17.06], [7.3, 8.532, 22.163], [8.478, 1.03, 18.732], [7.249, 10.162, 16.168], [7.401, 3.474, 17.572], [8.855, 7.9, 13.516], [3.371, 6.206, 19.186], [4.712, 3.154, 17.18], [9.465, 0.218, 10.728], [9.928, 2.625, 16.944], [3.232, 3.739, 15.095], [3.372, 0.624, 19.786], [0.702, 5.226, 17.125], [2.92, 10.184, 12.022], [9.946, 3.089, 12.738], [8.717, 10.119, 14.476], [0.773, 7.179, 10.42], [2.737, 5.814, 13.607], [4.533, 2.481, 13.941], [1.135, 1.432, 16.032]]}, "run_times": ["melt and quench of 2 cells with the learned potential PET-MAD, 64 runs (162 atoms): 3,067 to 6,773 s each on 4 vCPUs (AMD EPYC, Intel Xeon).", "r²SCAN relaxation, 128 runs (162 atoms): 112 to 903 s each on 16 vCPUs (AMD EPYC, Intel Xeon).", "HSE06 single point, 4 runs (162 atoms): 463 to 796 s each on 16 vCPUs (AMD EPYC)."]}